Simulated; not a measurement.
{"formula": "Ge", "space_group": "Fd-3m", "property": "an insulator's optical gap, which is its quasiparticle gap less the exciton's binding", "method": {"name": "G₀W₀ with the Wannier–Mott model, starting from the crystal as relaxed in r²SCAN", "program": "dft", "as_run": ["Optical gap by G₀W₀, with the Wannier–Mott model in place of the Bethe–Salpeter equation, in the DFT code, from r²SCAN's states on its structure from r²SCAN. Spin–orbit coupling, phonons and the ions' screening are left out."], "by_quantity": ["optical gap: G₀W₀ and the Wannier–Mott model, for the lowest exciton, which may be dark or indirect; with the binding by the Wannier–Mott model"], "in_general": "The lowest singlet exciton's binding energy is taken off G₀W₀'s gap from r²SCAN, which copper can make 1 eV too low. Spin–orbit coupling, phonons and the ions' screening are left out. The result missed 45 measured optical gaps above 3 eV by 0.4 eV on average, against HSE06's 0.8. It was 0.3 eV too high in d⁰ and f⁰ oxides under 5 eV, probably partly because our basis is incomplete, and averaged 0.3 too low above 5 eV. The DFT code calculates the quasiparticle levels and solves the equation. Our own scripts extrapolate both in k-points and basis, subtract the binding from the gap, and use the Wannier–Mott formula for an exciton that is too wide.", "caveats": ["No parameter was fitted to measurement, but r²SCAN is G₀W₀'s usual start here because it came nearest to measured gaps in tests, which may have included this crystal."]}, "notes": ["Optical gap by G₀W₀, with the Wannier–Mott model in place of the Bethe–Salpeter equation, in the DFT code, from r²SCAN's states on its structure from r²SCAN. Spin–orbit coupling, phonons and the ions' screening are left out."], "values": {"optical_gap_by_G₀W₀_and_the_Wannier–Mott_model_in_eV": "0.77 (with the binding by the Wannier–Mott model)", "energy_of_the_lowest_direct_exciton_by_G₀W₀_and_the_Wannier–Mott_model_in_eV": 0.77, "excess_of_the_least_direct_gap_over_the_band_gap_by_G₀W₀_before_the_exciton_in_eV": 0, "binding_energy_of_the_exciton_that_the_optical_gap_counts_in_eV": "0.0 (by the Wannier–Mott model)", "band_gap_by_G₀W₀_before_the_exciton_in_eV": 0.77, "is_found_to_have_a_dark_or_weak_lowest_exciton_with_no_bright_line_within_0.4_eV_(counted_as_no_if_its_brightness_isn't_calculated)": false}, "structure": {"origin_choice": 2, "cell": {"a": 5.673}, "sites": [["Ge", "8a", 0.125, 0.125, 0.125]], "relaxed_in": "r²SCAN", "starting_structure": "a measured one from the Crystallography Open Database"}, "notes_on_the_results": {"notes": ["Band gap by G₀W₀: 0.77 eV, direct, at Γ. Other k-points, in another valley or along a flat band, lie so near an edge in energy that whether the gap is direct is too close to tell. Taken at face value, the conduction band is 0.03 eV higher at L than at Γ.", "The bands' curvature at r²SCAN's least direct gap suggests an exciton with a radius of 678 Å, too wide for the equation's k-meshes, so the equation wasn't tried. The Wannier–Mott model stands in, with r²SCAN's masses and an electronic permittivity of 17.50 by perturbation theory. It gives a binding energy of 0.00 eV. The exciton's brightness isn't calculated.", "Optical gap: 0.77 eV, with a numerical error of about 0.06 eV."], "on_the_method": {"caveats": ["The bands' curvature at r²SCAN's least direct gap suggests an exciton with a radius of 678 Å, too wide for the equation's k-meshes, so the equation wasn't tried. The Wannier–Mott model stands in, with r²SCAN's masses and an electronic permittivity of 17.50 by perturbation theory. It gives a binding energy of 0.00 eV."], "uncertainty_of_the_calculation": {"optical gap": "0.06 eV"}}}, "run_times": {"this_calculation": ["G₀W₀@r²SCAN quasiparticle energies with their ground state, 6 runs (2 atoms): from 4 s (2×2×2 k-mesh, 118 bands, 100 eV screening cutoff) to 4.6 min (2×2×2 k-mesh, 1,537 bands, 600 eV screening cutoff) on 4 vCPUs (Intel Xeon), summing to 8.7 min.", "r²SCAN single point with band energies, 2 runs (2 atoms): 1 s (8×8×8 k-mesh, bands at 25 k-points) and 1 s (9×9×9 k-mesh, bands at 53 k-points) on 4 vCPUs (Intel Xeon).", "r²SCAN DFPT permittivity and Born charges with their ground state (2 atoms, 12×12×12 k-mesh, 14×14×14 non-uniform k-mesh for the field's response in a reduced basis): 44 s on 4 vCPUs (Intel Xeon).", "Together these used 38 vCPU-minutes."]}}